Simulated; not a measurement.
{"formula": "BaZn2GaSi", "space_group": "I4mm", "property": "Bader charges", "method": {"name": "r²SCAN, with Bader's analysis of the density", "program": "our DFT code", "known_error": "In our tests on over 100 crystals, our DFT code's and VASP's mean charges of an element differed by 0.01 e in the median, and by about 0.3 e at most, in perchlorates, where our DFT code's match a calculation with all the electrons."}, "notes": ["A Bader charge is not an oxidation state: in a salt it's usually smaller, and in an alloy it also counts how the atoms share the space.", "Our own script averages the atoms' charges, and gives any maximum of the density on a bond between two like atoms of a non-metal or metalloid to those atoms.", "Electrons between the atoms, as in an electride, count as an atom's unless the density has a maximum there."], "structure": {"cell": {"a": 4.441, "c": 10.687}, "sites": [["Ba", "2a", 0, 0, 0], ["Zn", "4b", 0, 0.5, 0.2489], ["Ga", "2a", 0, 0, 0.3805], ["Si", "2a", 0, 0, 0.6217]], "relaxed_in": "r²SCAN", "starting_structure": "a calculated one from the Open Quantum Materials Database"}, "values": {"mean_charges_e": {"Ba": 1.2, "Zn": -0.02, "Ga": -0.39, "Si": -0.77}, "mean_basin_volumes_Å3": {"Ba": 25.1, "Zn": 17.7, "Ga": 21.2, "Si": 23.8}}, "ground_state": {"method": "r²SCAN", "program": "our DFT code", "energy_above_hull_meV_per_atom": 23, "magnetic_order": "none"}, "run_times": {"this_property": ["Our DFT code, r²SCAN single point with Bader charges (5 atoms, 864 k-points): 17 s on 4 vCPUs (AMD EPYC)."]}}